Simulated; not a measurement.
{"property": "core-level binding energies and their shifts (XPS)", "surface": "bare GaN(10-10)", "species": "SiF4 (silicon tetrafluoride), adsorbed whole. Its Si is bonded to 1 N of the surface; 2 of its F are each bonded to 1 Ga of the surface.", "structure_from": "r²SCAN+rVV10 in our DFT code relaxed it, after a search with a learned potential. It's the lowest structure found in which the adsorbate stays whole, and its reactions, which may lead lower, weren't searched for. In that functional it lies at -2.42 eV from the clean slab and the free adsorbate.", "series": ["Core levels after adsorption of the compounds SiX4 on bare GaN(10-10), changing the ligands", "Core levels after adsorption of SiF4 on the bare nonpolar faces of hexagonal semiconductors, changing the compound"], "slab": "The slab was cut from the bulk crystal, with 4 bilayers and a bare, relaxed back. The lowest 2 are held. Here its cell has 48 Ga, 48 N, Si and 4 F in all, on 0.99 nm², which makes 1.01 of the added species per nm².", "definition": "A binding energy is the energy that takes one electron out of that atom's core shell, with the other electrons relaxed and the nuclei held, as in the main line of an X-ray photoelectron spectrum (XPS). It counts from the clean face's vacuum level, with the substrate's own lines held where they are on the clean face, as spectra are aligned in practice. A measured spectrum counts from the sample's Fermi level, and so lies several eV lower, so it's the distances between the lines here, the substrate's included, that compare with one. A shift is this line less the other, so that a positive one is a higher binding energy. Its initial-state part is the change in the depth of the shell's Kohn–Sham level without a hole, and its final-state part is the rest, which is negative where the hole is better screened. Satellites, multiplets and vibrations are left out.", "method": "Plane-wave PAW DFT in VASP 6.6.1, in r²SCAN, HSE06 and PBEsol, all on that one structure, with a cutoff of 450 eV, real-space projectors, Gaussian smearing of 0.05 eV, the Γ point, and the Coulomb kernel cut off across the vacuum. The PAW files are Ga_d, N_GW, Si_GW and F. Each energy is the difference of two self-consistent total energies, with and without the hole (ΔSCF). The hole is spherical and has no spin, and the rest of the core is frozen. The runs have no spin. The electron leaves the slab. Our own classical correction turns the thin slab, with a hole in every cell, into a thick solid with one hole. It treats the hole as a charge in a layered dielectric (after Komsa and Pasquarello, Phys. Rev. Lett. 110, 095505, 2013), whose permittivity is the slab's own answer to a field in r²SCAN. With a hole the bands' fillings are held, with few or no empty bands, so VASP's warnings of too few bands and of their order are expected. The energy is minimised until a step gains under 3 meV, or for at most 16 steps (twice, if those still gain over 30), in PBEsol from the ground state's orbitals, and then in each other functional from the last one's. That aims at the state which grows out of the ground state, though where the hole pulls an empty level down, electrons can drift into it. Charges are Bader's, from critic2, and count the hole's own. They're only a rough guide to a shift, since a hole makes its atom's basin swell, and the border between two atoms of one element moves easily. So a species' gain of Bader electrons overstates what the hole draws from the slab, most of all where its atom is bonded to the surface. A bond here is a distance within about 0.4 Å of the sum of two covalent radii.", "scale": "The calculation gives only differences, so each functional is made to match one measured line of each element, which no shift depends on: Si 2p3/2 at 107.1 eV in SiH4 gas (our estimate from the 107.3 eV that Ozaki et al., 2016 give for Si 2p, which we take for the doublet's centre); F 1s at 694.31 eV in HF gas (as given by Beach, 1985); Ga 2p3/2 at 1116.4 eV from the Fermi level in gallium (as given by the X-Ray Data Booklet), with HSE06 made to match r²SCAN on GaMe3 gas instead; N 1s at 405.52 eV in NH3 gas (as given by Jana and Herbert, 2023). ", "known_errors": "Our lab check was on OH, water and small molecules on oxides, half of them on TiO₂. r²SCAN missed 14 measured shifts between two lines of one element in one sample by 0.30 eV on average, or 11% of their mean size (HSE06 by 0.31 eV and PBEsol by 0.29 eV), and by 1.1 at most, and had the right sign in 14 of the 14 of 0.2 eV or more. It missed 4 distances between lines of unlike elements by 0.34 eV on average, or 0.16% (HSE06 by 0.26 eV and PBEsol by 0.53 eV), and by 0.5 at most. That met our own marks. It had no case like this one, with such a species on this sort of substrate, so these values' errors may be larger. The scale of Ga is set in a metallic crystal, and carries over to other materials less well. On such scales r²SCAN's binding energies of gases were off from measurements by -0.1 to +0.1 eV for Sn, -1.2 to -0.3 eV for Ti, -1.1 to -0.3 eV for Cr, +0.3 to +0.4 eV for Fe and +0.2 to +0.9 eV for Co (at most 0.3%), and no other element was tested. A distance between such a line and another element's has that error too, and shifts between like compounds should be surer. On the molecules by which we chose the PAW files, r²SCAN's shifts differed on average from those of all-electron PySCF, whose whole core relaxes, by 0.18 eV for Si (7%; 6 molecules; 0.11 eV in the final-state part alone), 0.03 eV for F (3%; 8 molecules; 0.01 eV in the final-state part alone), 0.04 eV for Ga (2%; 4 molecules; 0.29 eV in the final-state part alone) and 0.04 eV for N (1%; 8 molecules; 0.02 eV in the final-state part alone). In tests on a few insulators and semiconductors, a line moved by 0.03 eV on average and 0.16 at most with the holes twice as far apart, at the same coverage (21 holes, in PBEsol); by 0.03 eV on average and 0.10 at most with a thicker slab (9 holes, in PBEsol); by 0.01 eV on average and 0.08 at most with a finer k-mesh (15 holes, in PBEsol); by 0.03 eV on average and 0.13 at most with a cutoff of 600 eV and exact projectors (9 holes, in r²SCAN). Between our thin slabs of one compound, the distance of the substrate's own lines from each other varies by up to about 0.4 eV (0.7 in SrTiO₃). No shift of a surface species from a free molecule was checked against measurements, and such a one also has the error of the face's vacuum level. The lines are for this coverage, and include the field of the species in the other cells. In three PBEsol tests outside metals, a quarter of the coverage moved a line by 0.14 to 0.37 eV, or 14 to 27% of the species' change to the vacuum level. A line also depends on its structure: bonds 0.02 Å shorter moved one molecule's Hf 4f by 0.22 eV.", "doubts_on_the_structure": ["It counts as whole, but has 1 Si–F bond stretched by over 18%, and so has gone part of the way to a reaction."], "substrate": {"about": "Its own lines are of a hole on one atom near the clean slab's middle, which is only 5 Å under its outermost atoms, moved by their initial-state shifts to the mean of that element's atoms there.", "binding_energy_eV": {"Ga 2p3/2": {"r²SCAN": 1121.56, "HSE06": 1121.52, "PBEsol": 1121.49}, "N 1s": {"r²SCAN": 401.79, "HSE06": 401.79, "PBEsol": 402.08}}, "electronic_permittivity_in_the_slab's_middle_in_r²SCAN": 5.9, "change_of_the_vacuum_level_from_the_clean_face's_in_r²SCAN_eV": 0.77}, "lines": [{"line": "Si 2p3/2", "atom": "Si1", "which_is": "Si in SiF4, bonded to 4 F, and to N of the surface", "atoms_like_it_with_itself": 1, "bond_lengths_ang": {"F": [1.57, 1.57, 1.76, 1.92], "surface N": [1.73]}, "height_over_the_clean_face's_outermost_heavy_atom_ang": 1.7, "binding_energy_eV": {"r²SCAN": 108.63, "HSE06": 108.67, "PBEsol": 108.37}, "shifts": [{"from": "free SiF4's Si bonded to 4 F", "eV": {"r²SCAN": -3.25, "HSE06": -3.31, "PBEsol": -3.23}, "initial-state_part_in_r²SCAN_eV": -0.83, "final-state_part_in_r²SCAN_eV": -2.42}], "in_r²SCAN": {"bader_charge_without_and_with_the_hole_e": [3.22, 3.37], "species'_gain_of_bader_electrons_with_the_hole": 0.43, "correction_for_the_hole's_images_already_included_eV": 3.41}}, {"line": "F 1s", "atom": "F2", "which_is": "F in SiF4, bonded to Si, and to Ga of the surface", "atoms_like_it_with_itself": 1, "bond_lengths_ang": {"Si": [1.92], "surface Ga": [1.92]}, "height_over_the_clean_face's_outermost_heavy_atom_ang": 1.8, "binding_energy_eV": {"r²SCAN": 690.61, "HSE06": 690.5, "PBEsol": 690.59}, "shifts": [{"from": "free SiF4's F bonded to Si", "eV": {"r²SCAN": -3.96, "HSE06": -4.05, "PBEsol": -3.94}, "initial-state_part_in_r²SCAN_eV": -1.16, "final-state_part_in_r²SCAN_eV": -2.8}], "in_r²SCAN": {"bader_charge_without_and_with_the_hole_e": [-0.8, -0.04], "species'_gain_of_bader_electrons_with_the_hole": 0.21, "correction_for_the_hole's_images_already_included_eV": 3.39}}, {"line": "F 1s", "atom": "F3", "which_is": "F in SiF4, bonded to Si, and to Ga of the surface", "atoms_like_it_with_itself": 1, "bond_lengths_ang": {"Si": [1.76], "surface Ga": [2.04]}, "height_over_the_clean_face's_outermost_heavy_atom_ang": 1.5, "binding_energy_eV": {"r²SCAN": 691.2, "HSE06": 691.09, "PBEsol": 691.14}, "shifts": [{"from": "free SiF4's F bonded to Si", "eV": {"r²SCAN": -3.37, "HSE06": -3.46, "PBEsol": -3.39}, "initial-state_part_in_r²SCAN_eV": -0.74, "final-state_part_in_r²SCAN_eV": -2.63}], "in_r²SCAN": {"bader_charge_without_and_with_the_hole_e": [-0.84, -0.06], "species'_gain_of_bader_electrons_with_the_hole": 0.19, "correction_for_the_hole's_images_already_included_eV": 3.34}}, {"line": "F 1s", "atom": "F4", "which_is": "F in SiF4, bonded to Si", "atoms_like_it_with_itself": 2, "bond_lengths_ang": {"Si": [1.57]}, "height_over_the_clean_face's_outermost_heavy_atom_ang": 2.5, "binding_energy_eV": {"r²SCAN": 691.5, "HSE06": 691.42, "PBEsol": 691.45}, "shifts": [{"from": "free SiF4's F bonded to Si", "eV": {"r²SCAN": -3.08, "HSE06": -3.14, "PBEsol": -3.08}, "initial-state_part_in_r²SCAN_eV": -1.31, "final-state_part_in_r²SCAN_eV": -1.77}], "in_r²SCAN": {"bader_charge_without_and_with_the_hole_e": [-0.83, 0.0], "species'_gain_of_bader_electrons_with_the_hole": 0.18, "correction_for_the_hole's_images_already_included_eV": 3.6}}, {"line": "Ga 2p3/2", "atom": "Ga5", "which_is": "surface Ga bonded to 3 N, and to F of the species", "atoms_like_it_with_itself": 1, "bond_lengths_ang": {"N": [1.83, 1.93, 1.93], "species F": [2.04]}, "height_over_the_clean_face's_outermost_heavy_atom_ang": -0.1, "binding_energy_eV": {"r²SCAN": 1122.16, "HSE06": 1122.16, "PBEsol": 1122.04}, "shifts": [{"from": "the substrate's own line", "eV": {"r²SCAN": 0.59, "HSE06": 0.65, "PBEsol": 0.55}, "initial-state_part_in_r²SCAN_eV": 0.29, "final-state_part_in_r²SCAN_eV": 0.3}], "in_r²SCAN": {"bader_charge_without_and_with_the_hole_e": [1.66, 1.98], "correction_for_the_hole's_images_already_included_eV": 3.02}}, {"line": "Ga 2p3/2", "atom": "Ga6", "which_is": "surface Ga bonded to 3 N, and to F of the species", "atoms_like_it_with_itself": 1, "bond_lengths_ang": {"N": [1.89, 1.89, 1.94], "species F": [1.92]}, "height_over_the_clean_face's_outermost_heavy_atom_ang": -0.1, "binding_energy_eV": {"r²SCAN": 1122.69, "HSE06": 1122.72, "PBEsol": 1122.54}, "shifts": [{"from": "the substrate's own line", "eV": {"r²SCAN": 1.12, "HSE06": 1.21, "PBEsol": 1.05}, "initial-state_part_in_r²SCAN_eV": 0.73, "final-state_part_in_r²SCAN_eV": 0.39}], "in_r²SCAN": {"bader_charge_without_and_with_the_hole_e": [1.71, 2.03], "correction_for_the_hole's_images_already_included_eV": 3.05}}, {"line": "N 1s", "atom": "N7", "which_is": "surface N bonded to 3 Ga, and to Si of the species", "atoms_like_it_with_itself": 1, "bond_lengths_ang": {"Ga": [1.94, 1.96, 1.96], "species Si": [1.73]}, "height_over_the_clean_face's_outermost_heavy_atom_ang": 0.0, "binding_energy_eV": {"r²SCAN": 402.43, "HSE06": 402.48, "PBEsol": 402.66}, "shifts": [{"from": "the substrate's own line", "eV": {"r²SCAN": 0.65, "HSE06": 0.69, "PBEsol": 0.58}, "initial-state_part_in_r²SCAN_eV": 0.05, "final-state_part_in_r²SCAN_eV": 0.6}], "in_r²SCAN": {"bader_charge_without_and_with_the_hole_e": [-1.86, -1.48], "correction_for_the_hole's_images_already_included_eV": 3.1}}], "agreement_of_the_functionals": {"shifts_whose_sign_they_agree_on": 7, "shifts_whose_sign_they_disagree_on": 0, "their_mean_span": "0.10 eV, or 4% of the shifts' mean size"}, "clean_face's_top_atoms'_binding_energies_in_r²SCAN_eV": ["N bonded to 3 Ga, 0.0 Å deep: 400.98", "Ga bonded to 3 N, 0.3 Å deep: 1122.21", "Ga bonded to 4 N, 0.8 Å deep: 1121.22", "N bonded to 4 Ga, 0.9 Å deep: 402.21"], "structure": {"about": "In Å, with z along the outward normal. The atoms with lines are numbered, and the rest of the species and the slab's nearest atoms follow.", "cell_ang": [[10.845, 0.0, 0.0], [-4.937, 9.095, 0.0], [0.0, 0.0, 22.0]], "atoms": ["Si1 0.00 0.00 0.00", "F2 0.91 -1.68 0.11", "F3 -0.84 1.54 -0.16", "F4 -1.17 -0.62 0.85", "Ga5 -1.43 2.63 -1.79", "Ga6 1.06 -1.95 -1.78", "N7 0.13 -0.24 -1.71", "F 1.16 0.64 0.84", "N -2.30 4.24 -1.67", "N 0.01 -3.32 -2.56", "N 2.78 -1.82 -2.56", "N -2.48 1.23 -2.60", "N 0.32 2.75 -2.60", "Ga -1.61 -0.48 -2.59", "Ga 1.28 1.09 -2.59", "Ga -3.99 4.05 -2.47", "Ga -1.23 5.55 -2.48", "Ga -0.31 -2.74 -4.45", "Ga 2.47 -1.24 -4.45", "Ga -2.79 1.84 -4.46", "Ga -0.02 3.34 -4.46", "N -1.23 -1.03 -4.43", "N 1.53 0.47 -4.43", "N 2.93 1.23 -1.72", "N -2.63 -1.79 -1.72", "Ga 3.80 -0.35 -1.94", "Ga 1.33 4.21 -1.94", "Ga -4.25 1.18 -1.94", "Ga -1.78 -3.38 -1.94"]}, "run_times": ["the ground state of a slab in VASP, in PBEsol and then r²SCAN and then HSE06, with its answer to a field (101 atoms): 1,410 s on 16 vCPUs (Intel Xeon).", "a core hole of a slab in VASP, in PBEsol and then r²SCAN and then HSE06, 7 runs (101 atoms): 864 to 1,397 s each on 16 vCPUs (AMD EPYC, Intel Xeon)."]}